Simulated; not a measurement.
{"formula": "CaIn2F8", "space_group": "C2/m", "property": "effective masses", "method": {"name": "r²SCAN without spin–orbit coupling or phonons, as the bare bands' conductivity masses, averaged over each edge's carriers at 300 K", "program": "The DFT code and BoltzTraP2 26.3.1", "known_error": "We have no test on bands as narrow as its holes', whose masses depend strongly on the functional, and whose real carriers often hop as small polarons, while in our tests the electrons' masses of 12 semiconductors were 8% off HSE06's."}, "notes": ["A carrier's mass is the harmonic mean over directions.", "The distance to the next band is the least at one k-point, among the states within 0.1 eV of the edge.", "Coordinates of k are in the reciprocal axes of the conventional cell.", "The remaining notes are on the crystal's structure and ground state.", "The gap of a halide in r²SCAN is typically 25 to 35% too narrow, by our tests."], "structure": {"cell": {"a": 9.916, "b": 7.458, "c": 4.3, "beta": 100.94}, "sites": [["Ca", "2a", 0, 0, 0], ["In", "4i", 0.3533, 0, 0.692], ["F", "4i", 0.1506, 0, 0.6878], ["F", "4i", 0.4147, 0, 0.2319], ["F", "8j", 0.1298, 0.2347, 0.2342]], "relaxed_in": "r²SCAN", "starting_structure": "a calculated one from the Alexandria database"}, "values": {"electron_mass_mₑ": 0.61, "electron_masses_by_direction_mₑ": {"at 16° from c": 0.57, "across that direction": 0.63}, "electron_density_of_states_mass_mₑ": 0.6, "effective_density_of_conduction_states_at_300_K_per_cm3": 1.2e+19, "conduction_bottom_at": "Γ", "distance_to_the_next_conduction_band_eV": 2.65, "hole_mass_mₑ": 4.7, "hole_masses_by_direction_mₑ": {"along b": 3.1, "at 2° from the normal to the ab plane": 3.8, "at 2° from a": 17}, "hole_density_of_states_mass_mₑ": 5.2, "effective_density_of_valence_states_at_300_K_per_cm3": 3e+20, "valence_top_at": "zone-boundary point k = (0, 0, 0.5)", "distance_to_the_next_valence_band_eV": 0.05}, "ground_state": {"method": "r²SCAN", "program": "dft", "energy_above_hull_meV_per_atom": 100, "magnetic_order": "none"}, "notes_on_the_results": {"notes": ["The remaining notes are on the crystal's structure and ground state.", "Another structure of this formula, one from Alexandria in space group C2/m too but with its atoms arranged differently, lies 67 meV per atom below the crystal."]}, "run_times": {"this_property": ["r²SCAN single point with band energies (11 atoms, 64 k-points, bands at 109 k-points): 30 s on 4 vCPUs (Intel Xeon).", "r²SCAN single point with band energies, 4 runs (11 atoms, 64 k-points): from 6 s (bands at 144 k-points) to 13 s (bands at 300 k-points) on 16 vCPUs (AMD EPYC), summing to 35 s.", "BoltzTraP2, band interpolation and Boltzmann transport (11 atoms, 5 bands, 513 irreducible k-points): 13 s on 4 vCPUs (AMD EPYC).", "Together these used 12 vCPU-minutes."]}}